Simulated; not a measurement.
{"formula": "Y2ScP3", "space_group": "P-3m1", "property": "electric field gradients and quadrupole couplings", "method": {"name": "r²SCAN", "program": "dft", "known_error": "In our tests on 74 crystals, 83 quadrupole couplings of various elements lay typically 10% from the measured ones, and within 25% four times in five, though small ones can be far off."}, "notes": ["The gradients are for atoms at rest. Vzz is the tensor's principal value of largest size. A coupling is the size of eQVzz/h, for the isotope's tabulated quadrupole moment Q (Stone, IAEA, INDC(NDS)-0833, 2021). A site's number counts its element's sites in the structure's order."], "caution": "Some of these results are doubtful; see the notes after them.", "values": {"sites": {"Y": {"Vzz_1e21_V_per_m2": 0.03}, "Sc": {"Vzz_1e21_V_per_m2": 0.04, "asymmetry": 0.0, "Vzz_axis": "along c", "isotope": "45Sc", "quadrupole_coupling_size_MHz": 0.22, "highest_NQR_line_MHz": 0.047}, "P1": {"Vzz_1e21_V_per_m2": 0.2, "asymmetry": 0.0}, "P2": {"Vzz_1e21_V_per_m2": -0.02}}}, "structure": {"cell": {"a": 3.937, "c": 9.625}, "sites": [["Y", "2d", "1/3", "2/3", 0.3271], ["Sc", "1a", 0, 0, 0], ["P", "1b", 0, 0, 0.5], ["P", "2d", "1/3", "2/3", 0.8464]], "relaxed_in": "r²SCAN", "starting_structure": "a calculated one from the Open Quantum Materials Database"}, "ground_state": {"method": "r²SCAN", "program": "dft", "energy_above_hull_meV_per_atom": 19, "magnetic_order": "none"}, "notes_on_the_results": {"notes": ["At Y, P1 and P2, a coarser mesh of k-points may change the gradient by up to a quarter, or by 0.04 × 10²¹ V/m² where it is small.", "At Y the asymmetry comes out as 0.00. Only Vzz is given as a value, and it shows only that the gradient is near zero, since in a metal so small a one may be mostly the k-mesh's noise.", "At P2 the asymmetry comes out as 0.00. Only Vzz is given as a value, and it shows only that the gradient is near zero, since in a metal so small a one may be mostly the k-mesh's noise."]}, "run_times": {"this_property": ["r²SCAN single point with electric field gradients (6 atoms, 3,087 k-points): 9 s on 16 vCPUs (AMD EPYC).", "r²SCAN single point with electric field gradients (6 atoms, 1,792 k-points): 13 s on 4 vCPUs (AMD EPYC).", "Together these used 3.3 vCPU-minutes."]}}